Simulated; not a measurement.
{"formula": "Ba2Sc2Sb2P", "space_group": "I4/mmm", "property": "electric field gradients and quadrupole couplings", "method": {"name": "r²SCAN+rVV10", "program": "dft", "known_error": "In our tests on 74 crystals, 83 quadrupole couplings of various elements lay typically 10% from the measured ones, and within 25% four times in five, though small ones can be far off."}, "notes": ["The gradients are for atoms at rest. Vzz is the tensor's principal value of largest size. A coupling is the size of eQVzz/h, for the isotope's tabulated quadrupole moment Q (Stone, IAEA, INDC(NDS)-0833, 2021).", "Spin–orbit coupling is left out, which can move the gradients at and beside Sb. In our tests it moved some heavy elements' by next to nothing, and Bi's in Bi₂Se₃ by over half."], "caution": "Some of these results are doubtful; see the notes after them.", "structure": {"cell": {"a": 4.961, "c": 17.604}, "sites": [["Ba", "4e", 0, 0, 0.1742], ["Sc", "4c", 0, 0.5, 0], ["Sb", "4e", 0, 0, 0.3834], ["P", "2a", 0, 0, 0]], "relaxed_in": "r²SCAN+rVV10", "starting_structure": "a calculated one from the Alexandria database"}, "values": {"sites": {"Ba": {"Vzz_1e21_V_per_m2": -8.02, "asymmetry": 0.0, "isotope": "137Ba", "quadrupole_coupling_size_MHz": 45.8, "highest_NQR_line_MHz": 22.9}, "Sc": {"Vzz_1e21_V_per_m2": -8.47, "asymmetry": 0.24, "isotope": "45Sc", "quadrupole_coupling_size_MHz": 45.1, "highest_NQR_line_MHz": 9.6}, "Sb": {"Vzz_1e21_V_per_m2": -0.96, "asymmetry": 0.0, "Vzz_axis": "along c", "isotope": "121Sb", "quadrupole_coupling_size_MHz": 12.6, "highest_NQR_line_MHz": 3.77}, "P": {"Vzz_1e21_V_per_m2": 2.47, "asymmetry": 0.0}}}, "ground_state": {"method": "r²SCAN+rVV10", "program": "dft", "energy_above_hull_meV_per_atom": 45, "magnetic_order": "none"}, "notes_on_the_results": {"notes": ["By Löwdin's projections, Sb's p orbital along the axis of Vzz holds 1.37 electrons, and the two across it 1.33 each on average. These counts move charge from anions to cations, so they compare only between sites with like neighbours, and to about 0.03 electron. In our tests an imbalance of under 0.2 electron followed the gradient poorly.", "At Ba, Sc and P, a coarser mesh of k-points may change the gradient by up to a quarter, or by 0.04 × 10²¹ V/m² where it is small."]}, "run_times": {"this_property": ["r²SCAN+rVV10 single point with electric field gradients, 2 runs (7 atoms): 11 s (972 k-points) and 14 s (1,944 k-points) on 16 vCPUs (AMD EPYC).", "r²SCAN+rVV10 single point (7 atoms, 392 k-points): 20 s on 4 vCPUs (AMD EPYC).", "Together these used 8.0 vCPU-minutes."]}}